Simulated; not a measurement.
{"formula": "Sc4FeCu3", "space_group": "P4/mmm", "property": "electric field gradients and quadrupole couplings", "method": {"name": "r²SCAN", "program": "dft", "known_error": "In our tests on 74 crystals, none a known magnet or with a U, 83 quadrupole couplings lay typically 10% from the measured ones, but small ones can be far off, and in four salts with nearly degenerate d orbitals Fe's Mössbauer splittings were mostly 1.6 to 3 times too large."}, "notes": ["The gradients are those of the magnetic state, whose order, uneven filling of the orbitals or slight distortion can give a site a gradient or an asymmetry that the structure's symmetry forbids. An NQR line leaves out the hyperfine field of that order, which would split it.", "The remaining notes are on the crystal's structure and ground state.", "r²SCAN puts the magnetic metals Cr, Fe and Co too low in energy beside many of their compounds, so one that has been made can seem unstable, most of all where that element is among its competing phases.", "r²SCAN can give a metal moments that are too large, or that the real one lacks, and can choose the wrong order."], "caution": "Some of these results are doubtful; see the notes after them.", "values": {"sites": null}, "structure": {"cell": {"a": 3.218, "c": 13.007}, "sites": [["Sc", "2g", 0, 0, 0.121], ["Sc", "2g", 0, 0, 0.3752], ["Fe", "1c", 0.5, 0.5, 0], ["Cu", "1d", 0.5, 0.5, 0.5], ["Cu", "2h", 0.5, 0.5, 0.2498]], "relaxed_in": "r²SCAN", "starting_structure": "a calculated one from the Alexandria database"}, "ground_state": {"method": "r²SCAN", "program": "dft", "energy_above_hull_meV_per_atom": 60, "magnetic_order": "antiferromagnetic"}, "notes_on_the_results": {"notes": ["The gradients are for atoms at rest. Vzz is the tensor's principal value of largest size, in 10²¹ V/m², and η its asymmetry. C_Q is the size of eQVzz/h, for ⁶³Cu, which has spin 3/2 and Q = −220 mb (Stone, IAEA, INDC(NDS)-0833, 2021). A site's number counts its element's sites in the structure's order. None is given as a value, since a gradient at Cu didn't settle.", "The gradient at Cu1 didn't settle, since its Vzz of about +0.11 changes by 0.12 on a coarser mesh of k-points.", "At Cu2, Vzz = −1.07 along c and η = 0, so ⁶³Cu has C_Q = 5.70 MHz and its NQR line at 2.85 MHz. A coarser mesh of k-points changes it by 10%.", "By Löwdin's projections, Cu2's d orbitals hold 9.69 electrons, and dxy + dx²−y² − (dxz + dyz)/2 − dz² is 0.00, with z along the axis of Vzz. These counts move charge from anions to cations, so they compare only between sites with like neighbours, and to about 0.03 electron. A positive imbalance makes Vzz more positive, but uneven p orbitals, which aren't counted, often outweigh it.", "Vzz at other sites: Sc1 +0.22, Sc2 −0.12, Fe +0.11.", "At another element's site that isn't called unsure, a coarser mesh of k-points may change the gradient by up to a quarter, or by 0.04 × 10²¹ V/m² where it is small."]}, "run_times": {"this_property": ["r²SCAN single point with electric field gradients, 2 runs (16 atoms, spin-polarised): 40 s (324 k-points) and 70 s (784 k-points) on 16 vCPUs (AMD EPYC).", "r²SCAN single point (16 atoms, 484 k-points, spin-polarised): 65 s on 16 vCPUs (AMD EPYC).", "Together these used 47 vCPU-minutes."]}}